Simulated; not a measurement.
{"formula": "CaMo2Ge2C", "space_group": "P4/mmm", "property": "electric field gradients and quadrupole couplings", "method": {"name": "r²SCAN", "program": "dft", "known_error": "In our tests on 74 crystals, 83 quadrupole couplings of various elements lay typically 10% from the measured ones, and within 25% four times in five, though small ones can be far off."}, "notes": ["The gradients are for atoms at rest. Vzz is the tensor's principal value of largest size. A coupling is the size of eQVzz/h, for the isotope's tabulated quadrupole moment Q (Stone, IAEA, INDC(NDS)-0833, 2021)."], "caution": "Some of these results are doubtful; see the notes after them.", "values": {"sites": {"Ca": {"Vzz_1e21_V_per_m2": -1.87, "asymmetry": 0.0, "Vzz_axis": "along c (towards a neighbouring C)", "isotope": "43Ca", "quadrupole_coupling_size_MHz": 1.84, "highest_NQR_line_MHz": 0.394}, "Mo": {"Vzz_1e21_V_per_m2": 18.5, "asymmetry": 0.68, "isotope": "95Mo", "quadrupole_coupling_size_MHz": 9.87, "highest_NQR_line_MHz": 2.75}, "Ge": {"Vzz_1e21_V_per_m2": 1.26, "asymmetry": 0.0, "isotope": "73Ge", "quadrupole_coupling_size_MHz": 5.98, "highest_NQR_line_MHz": 0.996}, "C": {"Vzz_1e21_V_per_m2": 2.96, "asymmetry": 0.0}}}, "structure": {"cell": {"a": 4.196, "c": 5.658}, "sites": [["Ca", "1a", 0, 0, 0], ["Mo", "2e", 0, 0.5, 0.5], ["Ge", "2h", 0.5, 0.5, 0.2178], ["C", "1b", 0, 0, 0.5]], "relaxed_in": "r²SCAN", "starting_structure": "a calculated one from the Alexandria database"}, "ground_state": {"method": "r²SCAN", "program": "dft", "energy_above_hull_meV_per_atom": 79, "magnetic_order": "none"}, "notes_on_the_results": {"notes": ["At Mo, Ge and C, a coarser mesh of k-points may change the gradient by up to a quarter, or by 0.04 × 10²¹ V/m² where it is small."]}, "run_times": {"this_property": ["r²SCAN single point with electric field gradients (6 atoms, 3,920 k-points): 8 s on 16 vCPUs (AMD EPYC).", "r²SCAN single point with electric field gradients (6 atoms, 1,936 k-points): 26 s on 4 vCPUs (Intel Xeon).", "Together these used 3.9 vCPU-minutes."]}}